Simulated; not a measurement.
{"formula": "SrPd(SeO3)2", "space_group": "C2/c", "property": "lattice thermal conductivity", "of": {"temperature_K": 600}, "method": {"name": "the phonons' Boltzmann equation with three-phonon, four-phonon and isotope scattering, and wave-like tunnelling between branches, on forces from r²SCAN", "program": "The DFT code, phono3py 4.13 and FourPhonon 1.3, with our own scripts for the force constants", "known_error": "In our test of r²SCAN near 300 K on 7 crystals with such strongly damped phonons, it was typically a factor of 1.4 from the measured value, and mostly too low."}, "notes": ["The crystal is taken as perfectly ordered, and any mixing of its elements on one kind of site, as in a solid solution, would usually lower the conductivity, and greatly if their masses differ widely.", "The conductivity is a mean over directions, for the perfect lattice as it is at 0 K, whether or not that survives to this temperature.", "The force constants were fitted to the forces in 70 randomly displaced supercells, with Born charges found by perturbation theory with r²SCAN.", "The strongest bonds set the cubic forces' share, which says little of a loosely held atom.", "The carriers' medians are weighted by the heat that each mode carries, and that of the free path needn't be the product of the other two. These medians follow whichever modes still carry the heat, so more scattering can raise them.", "The carriers' speed along a direction is only its part that way, and the figures that name no direction are of the mean.", "Branches are counted from the lowest at each wavevector.", "The phonons' mesh has 378 wavevectors, and a listed mode's share of the heat is that of all its equivalent wavevectors together. The modes nearest Γ also stand for the longer waves that the mesh misses, so their shares, and those of the lowest frequencies, depend on the mesh. The four-phonon rates are sampled at random, so the lifetime and share of a mode that is scattered mostly that way can be far off.", "Tunnelling between branches is in the conductivity, and is left out of the shares of the heat and of the medians.", "An element's sites are numbered in the order in which the structure lists them.", "Wavevectors q are in the reciprocal axes of the conventional cell.", "The remaining notes are on the crystal's structure and ground state.", "In our tests on compounds of Rh, Ir, Pd, Pt or Au with oxygen or a halogen, the gap in r²SCAN was typically 30 to 50% narrower than HSE06's, which may itself be too wide."], "caution": "Some of these results are doubtful; see the notes after them.", "values": {"conductivity_W_per_m_K": 1.4, "conductivity_by_axis_W_per_m_K": {"a": 0.93, "b": 1.8, "c": 1.4}, "principal_conductivities_W_per_m_K": [0.76, 1.6, 1.8], "isotopically_pure_conductivity_W_per_m_K": 1.4, "conductivity_in_100_nm_grains_W_per_m_K": 1.3, "conductivity_by_axis_within_one_100_nm_grain_W_per_m_K": {"a": 0.82, "b": 1.7, "c": 1.2}, "frequency_below_which_heat_is_carried_in_100_nm_grains_cm-1": {"50%": 51, "90%": 265}, "percent_of_heat_by_the_lowest_three_branches_in_100_nm_grains": 48, "lattice_thermal_diffusivity_mm2_per_s": 0.57, "isochoric_heat_capacity_MJ_per_m3_K": 2.41, "heat_carriers": {"median_free_path_nm": 5.7, "median_speed_km_per_s": 2.0, "median_lifetime_ps": 2.7, "percent_of_heat_capacity_that_carries_half_the_heat": 1.4}, "heat_carriers_along_the_best_direction": {"median_speed_km_per_s": 1.7, "median_lifetime_ps": 1.9, "percent_of_heat_capacity_that_carries_half_the_heat": 1.6}, "heat_carriers_along_the_worst_direction": {"median_speed_km_per_s": 1.2, "median_lifetime_ps": 3.6, "percent_of_heat_capacity_that_carries_half_the_heat": 0.52}, "frequency_below_which_heat_is_carried_cm-1": {"50%": 46, "90%": 244}, "percent_of_heat_by_frequency_cm-1": {"0 to 100": 80, "100 to 200": 9, "200 to 300": 4, "300 to 400": 1, "400 to 500": 0, "500 to 600": 2, "over 600": 3}, "percent_of_heat_by_branch": {"1": 19, "2": 21, "3": 13, "4": 9, "5": 7, "6": 5, "7 to 60": 27}, "modes_that_carry_the_most_heat": [{"branch": 3, "at": "q = (1/7, 0, 0)", "equivalent_wavevectors": 2, "frequency_cm-1": 21, "speed_km_per_s": 3.6, "lifetime_ps": 16, "percent_of_heat": 2.3}, {"branch": 2, "at": "q = (1/7, 0, 0)", "equivalent_wavevectors": 2, "frequency_cm-1": 11, "speed_km_per_s": 2.0, "lifetime_ps": 51, "percent_of_heat": 2.2}, {"branch": 2, "at": "q = (1/7, 1/9, 0)", "equivalent_wavevectors": 4, "frequency_cm-1": 24, "speed_km_per_s": 3.0, "lifetime_ps": 9.6, "percent_of_heat": 2.0}, {"branch": 4, "at": "q = (0, 0, 1/3)", "equivalent_wavevectors": 2, "frequency_cm-1": 32, "speed_km_per_s": 4.3, "lifetime_ps": 6.4, "percent_of_heat": 1.9}, {"branch": 2, "at": "q = (0, 1/9, 0)", "equivalent_wavevectors": 2, "frequency_cm-1": 22, "speed_km_per_s": 3.1, "lifetime_ps": 13, "percent_of_heat": 1.8}, {"branch": 2, "at": "q = (0, 0, 1/3)", "equivalent_wavevectors": 2, "frequency_cm-1": 22, "speed_km_per_s": 3.0, "lifetime_ps": 12, "percent_of_heat": 1.7}, {"branch": 1, "at": "q = (1/7, 1/9, 0)", "equivalent_wavevectors": 4, "frequency_cm-1": 19, "speed_km_per_s": 2.4, "lifetime_ps": 13, "percent_of_heat": 1.7}, {"branch": 1, "at": "q = (0, 0, 1/3)", "equivalent_wavevectors": 2, "frequency_cm-1": 15, "speed_km_per_s": 2.0, "lifetime_ps": 26, "percent_of_heat": 1.6}], "heat_capacity_weighted_anharmonic_linewidth_percent_of_frequency": 5.7, "cubic_forces_at_classical_thermal_displacements_percent_of_harmonic": 24, "four_phonon_percent_of_heat_carrying_phonons_scattering": 25, "tunnelling_percent_of_conductivity": 30}, "structure": {"cell": {"a": 8.161, "b": 5.187, "c": 15.038, "beta": 91.53}, "sites": [["Sr", "4e", 0, 0.0587, 0.25], ["Pd", "4a", 0, 0, 0], ["Se", "8f", 0.1423, 0.4924, 0.0946], ["O", "8f", 0.0484, 0.2122, 0.6099], ["O", "8f", 0.0325, 0.2977, 0.4147], ["O", "8f", 0.2005, 0.4278, 0.1993]], "relaxed_in": "r²SCAN", "starting_structure": "a guess, made by putting other elements into another crystal's structure, and relaxing or resizing it with learned potentials"}, "ground_state": {"method": "r²SCAN", "program": "dft", "energy_above_hull_meV_per_atom": 0, "magnetic_order": "none"}, "notes_on_the_results": {"notes": ["The direction of the lowest principal value lies 27° from a.", "The conductivity would be 27% higher without four-phonon scattering, and unchanged in the relaxation-time approximation.", "Our own correction for the longest sound waves, which phono3py's mesh samples poorly, gives 8% of the conductivity.", "The grains' walls are taken to scatter every phonon. The conductivity in grains includes 0.42 W/(m K) of tunnelling, which was calculated again with the walls' scattering added to the modes' widths. The values by axis within one grain include tunnelling.", "Tunnelling isn't calculated again for the mean values without four-phonon scattering and with one isotope of each element, but is held at 0.42 W/(m K).", "By the fitted force constants, the lowest optical mode at Γ is 40 cm⁻¹, moving the atoms mostly along a, with 35% of its kinetic energy on Sr, 35% on Se and 30% on O (15% on O3 and 11% on O1); and the lowest mode of the waves that double the cell, at q = (0, 0, 1/2), is 22 cm⁻¹, moving the atoms mostly along a, with 35% of its kinetic energy on Se, 23% on O, 21% on Sr and 20% on Pd. Under 40 cm⁻¹ the fit can be off by tens of cm⁻¹, and can hide a weak instability. A mode can be low because its atoms are heavy, so these shares needn't show which atom is held most loosely.", "At 600 K its phonons are strongly damped. Heat then also shifts their frequencies, which is left out, and can change the value by a third or more.", "A separate calculation of its harmonic spectrum, by frozen waves, found no imaginary mode at its own wavevectors."]}, "run_times": {"this_property": ["Drawing of randomly displaced supercells: 2 s on 4 vCPUs (AMD EPYC).", "r²SCAN single point, 70 runs: from 8 s (80 atoms, 4 k-points) to 53 s (100 atoms, 12 k-points) on 16 vCPUs, summing to 22 min.", "r²SCAN single point, 4 runs (60 atoms, 4 k-points): 16 to 22 s each on 4 vCPUs (AMD EPYC), summing to 78 s.", "r²SCAN DFPT permittivity and Born charges with their ground state (20 atoms, 48 k-points, further k-points of its own for the field's response): 27 s on 16 vCPUs (AMD EPYC).", "phono3py and FourPhonon, phonon Boltzmann transport with three-phonon scattering and randomly sampled four-phonon processes, after a fit of force constants to given forces (20 atoms, 378 three-phonon q-points): 11 min on 16 vCPUs (AMD EPYC).", "Together these used 8.8 vCPU-hours."]}}